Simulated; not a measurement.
{"formula": "MnPtCuZn", "space_group": "F-43m", "property": "plasma frequency and Fermi velocity", "method": {"name": "r²SCAN", "program": "The DFT code and BoltzTraP2 26.3.1", "known_error": "In our tests on 28 metals, its plasma frequencies missed the measured ones by 13% in the median and were mostly too high, most of all in the magnets Fe and FeSn, at 1.7 and 2.6 times the measured."}, "notes": ["BoltzTraP2 interpolated the bands from 213 irreducible k-points. The sums over the Fermi surface are at 300 K, without spin–orbit coupling, averaged over magnetic domains. The plasma frequency is Drude's, unscreened. All electrons are taken to have one mean free path λ, which isn't calculated. Correlations that make electrons heavier are left out.", "These are the figures of the magnetic order that is given, and can change much with that order.", "The remaining notes are on the crystal's structure and ground state.", "r²SCAN can give a metal moments that are too large, or that the real one lacks, and can choose the wrong order."], "caution": "The crystal's structure or ground state is in some doubt; see the notes after the results.", "values": {"plasma_frequency_eV": 5.14, "rms_fermi_velocity_1e5_m_per_s": 6.65, "resistivity_times_mean_free_path_1e-16_ohm_m2": 12.7}, "structure": {"cell": {"a": 6.049}, "sites": [["Mn", "4a", 0, 0, 0], ["Pt", "4c", 0.25, 0.25, 0.25], ["Cu", "4d", 0.75, 0.75, 0.75], ["Zn", "4b", 0.5, 0.5, 0.5]], "relaxed_in": "r²SCAN", "starting_structure": "a calculated one from the Open Quantum Materials Database"}, "ground_state": {"method": "r²SCAN", "program": "dft", "energy_above_hull_meV_per_atom": 45, "magnetic_order": "antiferromagnetic"}, "notes_on_the_results": {"notes": ["On their own k-mesh, these sums have 0.32 states per eV and atom at the Fermi level.", "The remaining notes are on the crystal's structure and ground state.", "In its magnetic order, a distortion shifts atoms by up to 0.02 Å, which is averaged out in the structure that is given."]}, "run_times": {"this_property": ["r²SCAN single point with band energies, 3 runs (8 atoms, 864 k-points, spin-polarised): from 17 s (bands at 98 k-points) to 30 s (bands at 320 k-points) on 16 vCPUs (AMD EPYC), summing to 66 s.", "BoltzTraP2, band interpolation and Boltzmann transport, 2 runs (8 atoms, 8 bands): 6 s (213 irreducible k-points) and 8 s (98 irreducible k-points) on 4 vCPUs (AMD EPYC).", "Together these used 19 vCPU-minutes."]}}